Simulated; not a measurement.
{"formula": "Ca2VN3", "space_group": "C2/c", "property": "Seebeck coefficient against doping and temperature", "of": {"carriers": "electrons"}, "method": {"name": "Boltzmann equation at a constant relaxation time, on r²SCAN's bands with spin–orbit coupling", "program": "The DFT code and BoltzTraP2 26.3.1", "known_error": "In our only tests with gaps over 1 eV in r²SCAN, on three oxides and TiCoSb, whose gaps reach 2.2 eV, it fell short of all 14 measured coefficients, typically by a third. Our checks add no k-points between the lines that a note describes, so a value can occasionally be off by several times what they show, above all where many bands cross near an edge, as in a supercell."}, "notes": ["Each mass is that of one parabolic band with as many electrons and the same conductivity or Seebeck coefficient.", "While one sign of carrier conducts, the coefficient depends on how the relaxation time changes with energy, and not on its length. The second set of values has scattering in proportion to the density of states, which in doped crystals missed measurements by more, nearly always falling short, and sometimes had the wrong sign.", "The highest power factor is sought among the dopings of 10¹⁷ to 10²¹ per cm³ that give the coefficient the carriers' own sign, and leave the Fermi level within 0.5 eV of the gap.", "Doping only moves the Fermi level in the static crystal's bands, which is crude at 10²¹ per cm³. Phonon drag and polarons are left out, and whether the crystal can be so doped or so heated isn't calculated.", "The remaining notes are on the crystal's structure and ground state.", "The gap in r²SCAN is typically 20 to 30% too narrow, by our tests."], "caution": "Some of these results are doubtful; see the notes after them.", "structure": {"cell": {"a": 5.579, "b": 10.386, "c": 11.581, "beta": 92.18}, "sites": [["Ca", "8f", 0.2287, 0.1127, 0.4229], ["Ca", "8f", 0.2409, 0.2029, 0.8526], ["V", "8f", 0.2338, 0.4999, 0.8378], ["N", "4e", 0, 0.0061, 0.25], ["N", "4e", 0, 0.5879, 0.25], ["N", "8f", 0.1777, 0.3371, 0.371], ["N", "8f", 0.2163, 0.0924, 0.0381]], "relaxed_in": "r²SCAN", "starting_structure": "a measured one from the Crystallography Open Database"}, "values": {"net_doping_per_cm3": [1e+18, 1e+19, 1e+20, 1e+21], "seebeck_coefficient_microvolt_per_K": {"300 K": [-661, -462, -264, -81], "600 K": [-726, -528, -330, -139], "900 K": [-764, -566, -368, -174]}, "seebeck_coefficient_with_scattering_by_density_of_states_microvolt_per_K": {"300 K": [-640, -442, -244, -53], "600 K": [-700, -501, -303, -113], "900 K": [-744, -546, -348, -159]}, "seebeck_coefficient_by_axis_microvolt_per_K": {"best conducting": {"300 K": [-662, -463, -266, -84], "600 K": [-730, -531, -333, -143], "900 K": [-768, -569, -371, -176]}, "second": {"300 K": [-657, -459, -260, -58], "600 K": [-698, -499, -300, -94], "900 K": [-724, -525, -326, -124]}, "third": {"300 K": [-639, -441, -247, -116], "600 K": [-788, -590, -395, -230], "900 K": [-857, -659, -461, -269]}}, "conductivity_over_relaxation_time_1e18_per_ohm_m_s": {"300 K": [0.014, 0.14, 1.4, 12], "600 K": [0.012, 0.12, 1.1, 10], "900 K": [0.0098, 0.098, 0.97, 8.8]}, "conductivity_over_relaxation_time_by_axis_1e18_per_ohm_m_s": {"best conducting": {"300 K": [0.034, 0.34, 3.3, 30], "600 K": [0.029, 0.29, 2.9, 26], "900 K": [0.025, 0.25, 2.5, 23]}, "second": {"300 K": [0.0068, 0.068, 0.68, 5.6], "600 K": [0.0051, 0.051, 0.5, 3.9], "900 K": [0.0037, 0.036, 0.36, 2.8]}, "third": {"300 K": [0.00065, 0.0065, 0.062, 0.48], "600 K": [0.00062, 0.0062, 0.062, 0.67], "900 K": [0.00077, 0.0077, 0.078, 0.85]}}, "undoped_seebeck_coefficient_microvolt_per_K": {"900 K": null}, "undoped_seebeck_coefficient_with_scattering_by_density_of_states_microvolt_per_K": {"900 K": null}, "undoped_seebeck_coefficient_by_axis_microvolt_per_K": {"best conducting": {"900 K": null}, "second": {"900 K": 910}, "third": {"900 K": -24}}, "undoped_conductivity_over_relaxation_time_1e18_per_ohm_m_s": {"900 K": 5.3e-05}, "undoped_conductivity_over_relaxation_time_by_axis_1e18_per_ohm_m_s": {"best conducting": {"900 K": 0.00011}, "second": {"900 K": 3.3e-05}, "third": {"900 K": 1.8e-05}}, "undoped_carriers_of_each_sign_per_cm3": {"900 K": 2600000000000000.0}, "fermi_level_above_the_conduction_band_bottom_eV": {"300 K": [-0.14, -0.08, -0.02, 0.08], "600 K": [-0.33, -0.21, -0.09, 0.06], "900 K": [-0.54, -0.36, -0.18, 0.02]}, "conductivity_mass_in_electron_masses": {"300 K": [2.1, 2.1, 2.1, 2.3], "600 K": [2.4, 2.4, 2.5, 2.8], "900 K": [2.9, 2.9, 2.9, 3.2]}, "seebeck_mass_in_electron_masses": {"300 K": [3.7, 3.6, 3.5, 2.8], "600 K": [3.0, 3.0, 3.0, 2.7], "900 K": [2.7, 2.7, 2.7, 2.5]}, "highest_power_factor_over_relaxation_time_1e10_W_per_m_K2_s": {"300 K": 12, "600 K": 21, "900 K": 26}, "doping_at_that_power_factor_per_cm3": {"300 K": 3e+20, "600 K": 6e+20, "900 K": 9e+20}, "seebeck_coefficient_at_that_power_factor_microvolt_per_K": {"300 K": -171, "600 K": -178, "900 K": -183}, "gap_of_these_bands_eV": 1.99}, "ground_state": {"method": "r²SCAN", "program": "dft", "energy_above_hull_meV_per_atom": 0, "magnetic_order": "none"}, "notes_on_the_results": {"notes": ["The bands have a gap of 1.99 eV, against a gap of 1.99 eV without spin–orbit coupling.", "Within 0.3 eV of their bottom, the conduction bands have minima at Γ (one valley) and at the zone-boundary point k = (0, 0, 0.5) (one valley, 0.01 eV higher). Here k is in the reciprocal axes of the conventional cell. Valleys with a barrier of under 15 meV between them count as one. Where two bands cross, the interpolation can make the crossing look like a valley.", "The sums count the calculated bands' states within 1.2 eV of the band edges, with BoltzTraP2's limit on the Fermi function's argument (fd._FD_XMAX) set to 60. For the second set, our script finds the mean squared velocity at each energy in bins of 0.005 meV, on up to eight randomly shifted k-meshes.", "BoltzTraP2 interpolated the bands from 593 k-points that symmetry leaves distinct, and misses further points near the edges by about 1 meV. The crystal's lattice planes lie up to 11.6 Å apart, so each k-point near a band edge was put on a line of 12 across the zone, at right angles to those planes. As a check, the sums were repeated with lines of half as many, and with a Fourier series that is smoother from one line to the next, each time with other random shifts. That changes the given tables of Seebeck coefficients and conductivities by 2% or less, with a coefficient's size taken as at least 86 μV/K and at most 500. Any that it changes by over 5%, or doesn't give, is null, as is an axis's coefficient wherever its conductivity is. So is any mass or power factor that rests on one, or itself changes by over 10%, or whose best doping isn't settled.", "The undoped values hang on the gap, and the coefficient above all on the assumption that electrons and holes have the same relaxation time. At 900 K they hold only for a perfect crystal, since a real one's defects can outnumber so few carriers. At 300 and 600 K so few carriers cross the gap that they aren't given.", "The values without an axis are for grains of all orientations side by side. In so low a symmetry the axes are the conductivity's principal ones, which are found anew at each doping and temperature. It can conduct under 5% as well along the third as it does at best, so the coefficient there is of little use."]}, "run_times": {"this_property": ["r²SCAN+SOC single point with band energies, 5 runs (24 atoms, 30 k-points): from 49 s (bands at 44 k-points) to 6.7 min (bands at 191 k-points) on 16 vCPUs, summing to 13 min.", "BoltzTraP2, band interpolation and Boltzmann transport, 3 runs (24 atoms, 17 bands): from 15 s to 19 s (both of those: 593 irreducible k-points) on 4 vCPUs (AMD EPYC), summing to 50 s.", "BoltzTraP2, band interpolation and search for valleys (24 atoms, 17 bands, 217 irreducible k-points): 3 s on 4 vCPUs (AMD EPYC).", "Together these used 3.5 vCPU-hours."]}}